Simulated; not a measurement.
{"material": "amorphous ZrO₂ on Ge₇Sn", "family": "amorphous insulators on silicon, germanium and other cubic channels", "design": {"channel": "Ge7Sn", "host": "Zr", "guest": null, "share": 0.1, "nitrogen": 0}, "what": "one periodic stack of amorphous ZrO₂ and Ge₇Sn(001), with two interfaces", "formula": "Sn12Zr43Ge76O102", "method": "A stack is periodic, with two abrupt interfaces on Ge₇Sn(001), and has no native oxide, interlayer, hydrogen or fixed charge. The insulator has just enough extra anions to take the electrons of the faces' cut bonds. The channel is an unstrained, ordered cell of eight atoms, and not a random alloy. The insulator was melted and quenched between the faces by the learned potential PET-MAD, with every mass set to 25 u, under restraints that keep the channel whole, its back bonds free of anions, the anions apart and the film unpolarised. Then r²SCAN relaxed it for up to about eight steps at one k-point, with the channel's inner planes held, and lined up the two sides by the potentials at their atoms. The insulator's edges are medians over 6 cells of the glass alone, which PET-MAD quenched and r²SCAN relaxed. They are from PBE0 with 1/ε∞ of exact exchange, in one snapshot of PET-MAD's zero-point and 300 K vibrations. The channel's edges are HSE06's at r²SCAN's lattice, with the valence edge raised as spin–orbit coupling raises r²SCAN's. The code is our DFT code, but for the channel's lattice and spin–orbit shift and the glass's ε∞, which are VASP's.", "check_against_measurements": {"summary": "This method failed its check, against internal photoemission from one group on 12 channels and photoemission from seven groups on silicon. Between channels, a change in the insulator's conduction edge over the channel's valence edge was 0.68 eV off (root mean square), where 0.5 was allowed and predicting no change gives 0.70. A change of insulator was 0.69 eV off for electrons, against 0.64, and 0.87 for holes, against 0.92. Without silica, both were about twice as far off as predicting no change. Against internal photoemission, the conduction edges of insulators other than silica lay 0.5 eV too low on silicon, on average, and 0.5 eV too high on germanium. Barriers for holes were 0.7 eV too high on average, and Al₂O₃'s and HfO₂'s on silicon 0.9 to 2.3 eV too high. Nine of the alloy channels weren't compared, SiGe among them. The channel's gap, which the barrier for electrons subtracts, is unchecked, as are the density, the permittivity and the bonds.", "properties": {}}, "caveats": ["The potential feels no long-range field, and it sets where the ions near the interface end up, and so the interface's dipole. Melting eight pairs again in r²SCAN moved their mean barriers by up to 0.7 eV, and the standard errors leave that out.", "A stack has a gap if r²SCAN gives it over 0.3 eV at its one k-point. The others are averaged in, and the mean is unsound if they are the majority.", "By our own rule, a cell is partly crystallised if its cations' strongest Bragg peak is over half a perfect crystal's. Glassy ones have 0.15 to 0.4 of it, and some lie between.", "The hybrid's gaps of these glasses can miss those of real films by about 2 eV either way. Silica's is 9.9 eV against a measured 8.9 (Afanas'ev and Stesmans, 2000)."], "caution": "Some of these results are doubtful; see the notes after them.", "this_stack": {"electron_barrier_ev": 2.296, "hole_barrier_ev": 3.132, "r2scan_gap_at_one_k_point_ev": 0.505}, "mean_of_all_stacks": {"electron_barrier_ev": 2.315, "hole_barrier_ev": 3.113, "percent_with_a_gap": 90.0}, "partly_crystallised": false, "strongest_bragg_peak_of_the_cations": 0.288, "mean_atom_of_the_channel_faces": {"bonds_to_insulator_anions": 2.0, "bonds_to_insulator_cations": 0.0, "bonds_along_the_face": 0.0, "share_with_under_four_bonds": 0.125}, "largest_force_left_ev_angstrom": 0.057, "quench_ps": 13.8, "structure_from_learned_potential": {"lattice_angstrom": [[11.592, 0.0, 0.0], [0.0, 11.592, 0.0], [0.0, 0.0, 31.846]], "sites_fractional": [["Ge", 0.0235, 0.0163, 0.4731], ["Ge", 0.288, 0.3057, 0.465], ["Ge", 0.0081, 0.4706, 0.4801], ["Ge", 0.2852, 0.8199, 0.4575], ["Ge", 0.5391, 0.9248, 0.4671], ["Ge", 0.7714, 0.2865, 0.4629], ["Ge", 0.51, 0.4916, 0.4536], ["Ge", 0.7741, 0.7435, 0.4447], ["Ge", 0.1292, 0.3867, 0.4156], ["Sn", 0.3611, 0.1212, 0.4198], ["Ge", 0.1175, 0.8888, 0.4153], ["Sn", 0.3748, 0.6393, 0.4152], ["Ge", 0.6386, 0.3765, 0.4092], ["Sn", 0.8838, 0.1283, 0.4192], ["Ge", 0.6437, 0.8651, 0.4044], ["Sn", 0.916, 0.5958, 0.4139], ["Ge", 0.0105, 0.2546, 0.3676], ["Ge", 0.2413, 0.0001, 0.3653], ["Ge", 0.0084, 0.7564, 0.3663], ["Ge", 0.2492, 0.5032, 0.3663], ["Ge", 0.5058, 0.2468, 0.3681], ["Ge", 0.757, 0.0072, 0.3654], ["Ge", 0.504, 0.7528, 0.3631], ["Ge", 0.7547, 0.5024, 0.3643], ["Ge", 0.125, 0.125, 0.32], ["Ge", 0.375, 0.375, 0.32], ["Ge", 0.125, 0.625, 0.32], ["Ge", 0.375, 0.875, 0.32], ["Ge", 0.625, 0.125, 0.32], ["Ge", 0.875, 0.375, 0.32], ["Ge", 0.625, 0.625, 0.32], ["Ge", 0.875, 0.875, 0.32], ["Ge", 0.0041, 0.9959, 0.276], ["Ge", 0.2459, 0.2541, 0.276], ["Ge", 0.0041, 0.4959, 0.276], ["Ge", 0.2459, 0.7541, 0.276], ["Ge", 0.5041, 0.9959, 0.276], ["Ge", 0.7459, 0.2541, 0.276], ["Ge", 0.5041, 0.4959, 0.276], ["Ge", 0.7459, 0.7541, 0.276], ["Ge", 0.125, 0.375, 0.229], ["Sn", 0.375, 0.125, 0.229], ["Ge", 0.125, 0.875, 0.229], ["Sn", 0.375, 0.625, 0.229], ["Ge", 0.625, 0.375, 0.229], ["Sn", 0.875, 0.125, 0.229], ["Ge", 0.625, 0.875, 0.229], ["Sn", 0.875, 0.625, 0.229], ["Ge", 0.0041, 0.2541, 0.182], ["Ge", 0.2459, 0.9959, 0.182], ["Ge", 0.0041, 0.7541, 0.182], ["Ge", 0.2459, 0.4959, 0.182], ["Ge", 0.5041, 0.2541, 0.182], ["Ge", 0.7459, 0.9959, 0.182], ["Ge", 0.5041, 0.7541, 0.182], ["Ge", 0.7459, 0.4959, 0.182], ["Ge", 0.125, 0.125, 0.138], ["Ge", 0.375, 0.375, 0.138], ["Ge", 0.125, 0.625, 0.138], ["Ge", 0.375, 0.875, 0.138], ["Ge", 0.625, 0.125, 0.138], ["Ge", 0.875, 0.375, 0.138], ["Ge", 0.625, 0.625, 0.138], ["Ge", 0.875, 0.875, 0.138], ["Ge", 0.0043, 0.993, 0.0904], ["Ge", 0.2511, 0.2497, 0.093], ["Ge", 0.9968, 0.5029, 0.0968], ["Ge", 0.2517, 0.7482, 0.0948], ["Ge", 0.4978, 0.0062, 0.0884], ["Ge", 0.7625, 0.2383, 0.0962], ["Ge", 0.5112, 0.4948, 0.0944], ["Ge", 0.7347, 0.7668, 0.0902], ["Ge", 0.1219, 0.3801, 0.0562], ["Sn", 0.3696, 0.1345, 0.0352], ["Ge", 0.1338, 0.8657, 0.047], ["Sn", 0.3837, 0.6243, 0.0467], ["Ge", 0.6507, 0.3729, 0.0558], ["Sn", 0.8634, 0.1068, 0.0394], ["Ge", 0.6219, 0.897, 0.0363], ["Sn", 0.8794, 0.6394, 0.0481], ["Ge", 0.0073, 0.265, 0.0071], ["Ge", 0.2492, 0.9649, 0.9924], ["Ge", 0.0362, 0.724, 0.9977], ["Ge", 0.2253, 0.506, 0.0078], ["Ge", 0.5274, 0.2888, 0.0041], ["Ge", 0.7107, 0.0581, 0.9698], ["Ge", 0.4745, 0.777, 0.9951], ["Ge", 0.7947, 0.466, 0.0067], ["Zr", 0.6675, 0.9686, 0.62], ["O", 0.7829, 0.7319, 0.6956], ["O", 0.4218, 0.0918, 0.6926], ["O", 0.9112, 0.0823, 0.8601], ["O", 0.0807, 0.5061, 0.8085], ["O", 0.0043, 0.2416, 0.8107], ["O", 0.1244, 0.0481, 0.8127], ["Zr", 0.9562, 0.0522, 0.7937], ["O", 0.5071, 0.1383, 0.8524], ["Zr", 0.4055, 0.3383, 0.5994], ["O", 0.0588, 0.8958, 0.6085], ["O", 0.6821, 0.0895, 0.6669], ["O", 0.045, 0.7858, 0.7043], ["O", 0.5191, 0.8276, 0.5093], ["Zr", 0.5959, 0.5335, 0.9326], ["Zr", 0.612, 0.4924, 0.8335], ["Zr", 0.7397, 0.0232, 0.8736], ["O", 0.7741, 0.084, 0.8056], ["O", 0.1336, 0.6113, 0.983], ["O", 0.53, 0.2845, 0.6428], ["Zr", 0.9063, 0.451, 0.6486], ["O", 0.4414, 0.8442, 0.7739], ["O", 0.1438, 0.0948, 0.4912], ["O", 0.5481, 0.0983, 0.7678], ["O", 0.4166, 0.3852, 0.474], ["O", 0.5699, 0.0582, 0.489], ["O", 0.1546, 0.1606, 0.8884], ["O", 0.7832, 0.853, 0.8823], ["Zr", 0.1273, 0.6389, 0.7375], ["O", 0.3003, 0.523, 0.607], ["O", 0.959, 0.6435, 0.7599], ["O", 0.4311, 0.2723, 0.7408], ["Zr", 0.1771, 0.2212, 0.8283], ["O", 0.0396, 0.9172, 0.882], ["Zr", 0.6753, 0.9709, 0.767], ["O", 0.9344, 0.6153, 0.636], ["O", 0.2886, 0.5612, 0.7546], ["O", 0.6291, 0.2063, 0.9702], ["Zr", 0.7369, 0.409, 0.7455], ["Zr", 0.6859, 0.7564, 0.8362], ["O", 0.4705, 0.4248, 0.7995], ["O", 0.3379, 0.1639, 0.8053], ["O", 0.6186, 0.0347, 0.9233], ["O", 0.8535, 0.7065, 0.8324], ["O", 0.3118, 0.02, 0.5599], ["O", 0.978, 0.1442, 0.7398], ["O", 0.2492, 0.2502, 0.6071], ["O", 0.526, 0.4132, 0.9712], ["O", 0.5823, 0.3941, 0.7093], ["Zr", 0.8504, 0.1304, 0.6946], ["Zr", 0.0234, 0.0735, 0.9154], ["O", 0.1946, 0.2899, 0.7665], ["O", 0.73, 0.5426, 0.7888], ["O", 0.9686, 0.7548, 0.9496], ["Zr", 0.4176, 0.9924, 0.8123], ["O", 0.8265, 0.8814, 0.6087], ["O", 0.6704, 0.322, 0.8047], ["O", 0.0881, 0.2226, 0.9624], ["O", 0.0671, 0.3904, 0.6259], ["O", 0.247, 0.9297, 0.679], ["Zr", 0.2117, 0.149, 0.5475], ["O", 0.3892, 0.9484, 0.4499], ["Zr", 0.0819, 0.2184, 0.6375], ["O", 0.5386, 0.6607, 0.8233], ["O", 0.8846, 0.3771, 0.4814], ["O", 0.2811, 0.812, 0.5121], ["Zr", 0.6307, 0.4416, 0.6456], ["O", 0.7601, 0.5002, 0.9523], ["Zr", 0.5068, 0.2463, 0.8021], ["Zr", 0.8984, 0.7954, 0.7383], ["Zr", 0.5459, 0.2195, 0.9083], ["Zr", 0.1613, 0.8175, 0.6484], ["Zr", 0.941, 0.0008, 0.5822], ["O", 0.7293, 0.2339, 0.7245], ["O", 0.8222, 0.4304, 0.8569], ["O", 0.2079, 0.7573, 0.7784], ["Zr", 0.3789, 0.6799, 0.7928], ["O", 0.7797, 0.4856, 0.6915], ["O", 0.5331, 0.6798, 0.9568], ["O", 0.2765, 0.4076, 0.9712], ["O", 0.7459, 0.761, 0.4977], ["O", 0.755, 0.0725, 0.576], ["O", 0.5111, 0.4803, 0.6012], ["Zr", 0.9281, 0.4336, 0.9158], ["O", 0.0855, 0.4715, 0.7106], ["O", 0.431, 0.7614, 0.6815], ["O", 0.2005, 0.648, 0.6748], ["O", 0.5787, 0.6036, 0.6611], ["O", 0.3424, 0.4213, 0.6804], ["O", 0.483, 0.2379, 0.5603], ["O", 0.9598, 0.9692, 0.5207], ["Zr", 0.9086, 0.5485, 0.815], ["Zr", 0.2921, 0.1635, 0.7341], ["Zr", 0.7962, 0.722, 0.6289], ["O", 0.3099, 0.6117, 0.8447], ["O", 0.9162, 0.3818, 0.9839], ["O", 0.3604, 0.8659, 0.9736], ["Zr", 0.614, 0.1356, 0.542], ["O", 0.7245, 0.6438, 0.5807], ["O", 0.7156, 0.2025, 0.8807], ["Zr", 0.3862, 0.8668, 0.5588], ["O", 0.9367, 0.2752, 0.8972], ["O", 0.3065, 0.0027, 0.7576], ["O", 0.5823, 0.913, 0.7148], ["O", 0.2358, 0.3622, 0.8616], ["Zr", 0.0366, 0.3172, 0.7426], ["O", 0.7753, 0.397, 0.6158], ["O", 0.3844, 0.2319, 0.9256], ["O", 0.9671, 0.5777, 0.8802], ["O", 0.6683, 0.6081, 0.8803], ["O", 0.564, 0.397, 0.8867], ["O", 0.5797, 0.5511, 0.498], ["O", 0.639, 0.8107, 0.6428], ["O", 0.1025, 0.445, 0.9161], ["O", 0.6143, 0.928, 0.8303], ["Zr", 0.6225, 0.6821, 0.5331], ["O", 0.5384, 0.9817, 0.58], ["Zr", 0.2216, 0.3039, 0.9241], ["O", 0.9428, 0.2916, 0.6833], ["Zr", 0.398, 0.9169, 0.7111], ["O", 0.9838, 0.8807, 0.7899], ["Zr", 0.8377, 0.2595, 0.8424], ["O", 0.2527, 0.2966, 0.5186], ["O", 0.4922, 0.7171, 0.5756], ["O", 0.8961, 0.3959, 0.7699], ["Zr", 0.4229, 0.4611, 0.7356], ["O", 0.0606, 0.139, 0.5786], ["O", 0.8417, 0.0496, 0.9372], ["O", 0.3025, 0.7828, 0.6081], ["Zr", 0.16, 0.5432, 0.8613], ["Zr", 0.9497, 0.7663, 0.8874], ["O", 0.5079, 0.6136, 0.7433], ["Zr", 0.4242, 0.6454, 0.6253], ["O", 0.8317, 0.9772, 0.7329], ["Zr", 0.6013, 0.7351, 0.7058], ["O", 0.1055, 0.7229, 0.8575], ["O", 0.3094, 0.9077, 0.8455], ["O", 0.1401, 0.9918, 0.9559], ["O", 0.7167, 0.7979, 0.7721], ["Zr", 0.5616, 0.2008, 0.6973], ["O", 0.167, 0.2071, 0.6915], ["O", 0.7046, 0.2495, 0.5099], ["Zr", 0.1475, 0.869, 0.8257], ["Zr", 0.1987, 0.4825, 0.6553], ["O", 0.9423, 0.0949, 0.643]]}, "structure_after_r2scan": {"lattice_angstrom": [[11.592, 0.0, 0.0], [0.0, 11.592, 0.0], [0.0, 0.0, 31.846]], "sites_fractional": [["Ge", 0.0117, 0.008, 0.4709], ["Ge", 0.2795, 0.3004, 0.4634], ["Ge", 0.997, 0.4633, 0.4796], ["Ge", 0.276, 0.8116, 0.4548], ["Ge", 0.5282, 0.9153, 0.4653], ["Ge", 0.7585, 0.2846, 0.4606], ["Ge", 0.4995, 0.4862, 0.4513], ["Ge", 0.7677, 0.7371, 0.4432], ["Ge", 0.1223, 0.3837, 0.414], ["Sn", 0.3591, 0.1189, 0.4194], ["Ge", 0.1112, 0.8835, 0.4142], ["Sn", 0.3701, 0.6362, 0.4139], ["Ge", 0.6297, 0.3747, 0.4077], ["Sn", 0.877, 0.129, 0.4197], ["Ge", 0.6381, 0.8635, 0.4033], ["Sn", 0.9161, 0.591, 0.4131], ["Ge", 0.0072, 0.252, 0.3669], ["Ge", 0.2389, 0.9983, 0.3653], ["Ge", 0.0044, 0.753, 0.365], ["Ge", 0.2453, 0.4988, 0.3653], ["Ge", 0.5002, 0.244, 0.3667], ["Ge", 0.7564, 0.0056, 0.3648], ["Ge", 0.5006, 0.749, 0.3621], ["Ge", 0.751, 0.5007, 0.3641], ["Ge", 0.125, 0.125, 0.32], ["Ge", 0.375, 0.375, 0.32], ["Ge", 0.125, 0.625, 0.32], ["Ge", 0.375, 0.875, 0.32], ["Ge", 0.625, 0.125, 0.32], ["Ge", 0.875, 0.375, 0.32], ["Ge", 0.625, 0.625, 0.32], ["Ge", 0.875, 0.875, 0.32], ["Ge", 0.0041, 0.9959, 0.276], ["Ge", 0.2459, 0.2541, 0.276], ["Ge", 0.0041, 0.4959, 0.276], ["Ge", 0.2459, 0.7541, 0.276], ["Ge", 0.5041, 0.9959, 0.276], ["Ge", 0.7459, 0.2541, 0.276], ["Ge", 0.5041, 0.4959, 0.276], ["Ge", 0.7459, 0.7541, 0.276], ["Ge", 0.125, 0.375, 0.229], ["Sn", 0.375, 0.125, 0.229], ["Ge", 0.125, 0.875, 0.229], ["Sn", 0.375, 0.625, 0.229], ["Ge", 0.625, 0.375, 0.229], ["Sn", 0.875, 0.125, 0.229], ["Ge", 0.625, 0.875, 0.229], ["Sn", 0.875, 0.625, 0.229], ["Ge", 0.0041, 0.2541, 0.182], ["Ge", 0.2459, 0.9959, 0.182], ["Ge", 0.0041, 0.7541, 0.182], ["Ge", 0.2459, 0.4959, 0.182], ["Ge", 0.5041, 0.2541, 0.182], ["Ge", 0.7459, 0.9959, 0.182], ["Ge", 0.5041, 0.7541, 0.182], ["Ge", 0.7459, 0.4959, 0.182], ["Ge", 0.125, 0.125, 0.138], ["Ge", 0.375, 0.375, 0.138], ["Ge", 0.125, 0.625, 0.138], ["Ge", 0.375, 0.875, 0.138], ["Ge", 0.625, 0.125, 0.138], ["Ge", 0.875, 0.375, 0.138], ["Ge", 0.625, 0.625, 0.138], ["Ge", 0.875, 0.875, 0.138], ["Ge", 0.0009, 0.9939, 0.0905], ["Ge", 0.2476, 0.2508, 0.0926], ["Ge", 0.9969, 0.502, 0.0967], ["Ge", 0.2477, 0.7491, 0.0948], ["Ge", 0.4959, 0.0035, 0.0874], ["Ge", 0.7609, 0.239, 0.0958], ["Ge", 0.5081, 0.4966, 0.0946], ["Ge", 0.7348, 0.766, 0.0892], ["Ge", 0.1163, 0.3775, 0.0542], ["Sn", 0.3585, 0.1257, 0.0347], ["Ge", 0.1244, 0.8613, 0.0467], ["Sn", 0.3705, 0.6159, 0.0469], ["Ge", 0.6424, 0.3706, 0.0557], ["Sn", 0.8566, 0.1023, 0.0385], ["Ge", 0.6097, 0.8856, 0.0334], ["Sn", 0.8735, 0.6317, 0.047], ["Ge", 0.9963, 0.2604, 0.0082], ["Ge", 0.2388, 0.9541, 0.9912], ["Ge", 0.0275, 0.717, 0.9969], ["Ge", 0.217, 0.5009, 0.0045], ["Ge", 0.5257, 0.2674, 0.0068], ["Ge", 0.6952, 0.032, 0.9724], ["Ge", 0.4589, 0.7623, 0.9945], ["Ge", 0.7826, 0.4611, 0.0064], ["Zr", 0.6496, 0.9592, 0.6174], ["O", 0.7619, 0.722, 0.6952], ["O", 0.4022, 0.0791, 0.6919], ["O", 0.8883, 0.0678, 0.8609], ["O", 0.0594, 0.491, 0.8088], ["O", 0.9799, 0.2281, 0.8103], ["O", 0.1017, 0.0349, 0.8123], ["Zr", 0.9329, 0.0411, 0.7938], ["O", 0.4867, 0.1267, 0.8542], ["Zr", 0.389, 0.3257, 0.5989], ["O", 0.0402, 0.8811, 0.6067], ["O", 0.6627, 0.078, 0.6651], ["O", 0.0226, 0.7734, 0.7033], ["O", 0.5074, 0.8179, 0.5072], ["Zr", 0.5764, 0.5136, 0.9315], ["Zr", 0.5878, 0.4793, 0.8322], ["Zr", 0.7159, 0.0078, 0.8758], ["O", 0.7527, 0.0727, 0.806], ["O", 0.1294, 0.6106, 0.9805], ["O", 0.5134, 0.2713, 0.6418], ["Zr", 0.8889, 0.4413, 0.6496], ["O", 0.4196, 0.8312, 0.773], ["O", 0.1313, 0.0857, 0.4895], ["O", 0.5252, 0.0846, 0.7694], ["O", 0.4021, 0.3867, 0.4738], ["O", 0.5532, 0.0511, 0.4866], ["O", 0.1285, 0.149, 0.8881], ["O", 0.762, 0.8374, 0.8817], ["Zr", 0.1056, 0.6264, 0.7361], ["O", 0.2825, 0.5148, 0.6069], ["O", 0.9391, 0.6315, 0.7596], ["O", 0.4108, 0.2586, 0.7411], ["Zr", 0.1537, 0.2076, 0.8283], ["O", 0.019, 0.9033, 0.8814], ["Zr", 0.654, 0.9599, 0.7675], ["O", 0.912, 0.6048, 0.6356], ["O", 0.2674, 0.5494, 0.7526], ["O", 0.6203, 0.1765, 0.9741], ["Zr", 0.7148, 0.393, 0.7457], ["Zr", 0.6642, 0.7429, 0.8355], ["O", 0.4471, 0.4127, 0.7988], ["O", 0.3156, 0.15, 0.8063], ["O", 0.601, 0.0141, 0.9252], ["O", 0.831, 0.6913, 0.8319], ["O", 0.2944, 0.0094, 0.558], ["O", 0.9569, 0.1306, 0.739], ["O", 0.2312, 0.2414, 0.6053], ["O", 0.5205, 0.3657, 0.9631], ["O", 0.5614, 0.3813, 0.7086], ["Zr", 0.8303, 0.1162, 0.6933], ["Zr", 0.0037, 0.0563, 0.9159], ["O", 0.1713, 0.2742, 0.7658], ["O", 0.7085, 0.5285, 0.7883], ["O", 0.954, 0.7438, 0.9493], ["Zr", 0.3975, 0.9794, 0.8131], ["O", 0.8067, 0.8691, 0.6059], ["O", 0.6476, 0.3088, 0.804], ["O", 0.0742, 0.2139, 0.9634], ["O", 0.0471, 0.3786, 0.6249], ["O", 0.2274, 0.9145, 0.6784], ["Zr", 0.1966, 0.1404, 0.5456], ["O", 0.381, 0.9339, 0.4464], ["Zr", 0.0618, 0.2053, 0.6361], ["O", 0.5169, 0.649, 0.822], ["O", 0.8693, 0.3767, 0.4797], ["O", 0.2693, 0.803, 0.5094], ["Zr", 0.614, 0.4308, 0.6457], ["O", 0.7417, 0.4903, 0.9522], ["Zr", 0.4837, 0.2329, 0.8044], ["Zr", 0.8779, 0.7838, 0.7381], ["Zr", 0.5265, 0.2098, 0.9128], ["Zr", 0.1426, 0.8034, 0.647], ["Zr", 0.9246, 0.9874, 0.58], ["O", 0.7079, 0.2187, 0.7238], ["O", 0.8031, 0.4158, 0.8564], ["O", 0.1853, 0.7447, 0.7768], ["Zr", 0.3568, 0.6671, 0.7919], ["O", 0.7595, 0.4709, 0.6917], ["O", 0.5127, 0.656, 0.9575], ["O", 0.2681, 0.4096, 0.9651], ["O", 0.7347, 0.751, 0.4956], ["O", 0.738, 0.0631, 0.5732], ["O", 0.4921, 0.4689, 0.6017], ["Zr", 0.907, 0.4205, 0.9159], ["O", 0.0618, 0.4579, 0.7086], ["O", 0.4135, 0.7498, 0.6803], ["O", 0.1773, 0.6348, 0.6735], ["O", 0.5677, 0.5956, 0.6593], ["O", 0.3233, 0.4064, 0.6795], ["O", 0.4654, 0.2278, 0.5586], ["O", 0.9451, 0.9595, 0.518], ["Zr", 0.8874, 0.534, 0.8142], ["Zr", 0.2714, 0.1511, 0.7336], ["Zr", 0.7739, 0.7117, 0.6283], ["O", 0.2866, 0.5972, 0.8429], ["O", 0.9013, 0.3747, 0.9842], ["O", 0.3479, 0.8535, 0.972], ["Zr", 0.5991, 0.1291, 0.5394], ["O", 0.7074, 0.6347, 0.5791], ["O", 0.6915, 0.1878, 0.8822], ["Zr", 0.3702, 0.8573, 0.557], ["O", 0.912, 0.2605, 0.8988], ["O", 0.2867, 0.9914, 0.7571], ["O", 0.5622, 0.9017, 0.7151], ["O", 0.2143, 0.3473, 0.8615], ["Zr", 0.0145, 0.3031, 0.7415], ["O", 0.7583, 0.3883, 0.6158], ["O", 0.3613, 0.2093, 0.9253], ["O", 0.9465, 0.5646, 0.8797], ["O", 0.6427, 0.5912, 0.88], ["O", 0.5398, 0.3813, 0.8837], ["O", 0.5738, 0.543, 0.4953], ["O", 0.6192, 0.8041, 0.6417], ["O", 0.0796, 0.4293, 0.9157], ["O", 0.5914, 0.9146, 0.8304], ["Zr", 0.6087, 0.6738, 0.5311], ["O", 0.5219, 0.9717, 0.5768], ["Zr", 0.2039, 0.2905, 0.9243], ["O", 0.923, 0.276, 0.6818], ["Zr", 0.3782, 0.905, 0.7108], ["O", 0.9615, 0.8693, 0.7895], ["Zr", 0.8149, 0.2432, 0.8444], ["O", 0.2379, 0.2881, 0.5162], ["O", 0.4751, 0.7045, 0.5731], ["O", 0.8764, 0.3854, 0.7678], ["Zr", 0.4016, 0.4467, 0.7351], ["O", 0.0452, 0.1258, 0.5771], ["O", 0.8228, 0.0285, 0.9381], ["O", 0.2863, 0.7727, 0.6066], ["Zr", 0.1379, 0.5298, 0.8616], ["Zr", 0.9288, 0.7519, 0.8874], ["O", 0.487, 0.5998, 0.7418], ["Zr", 0.4093, 0.6364, 0.6239], ["O", 0.8096, 0.9655, 0.7326], ["Zr", 0.5816, 0.7236, 0.706], ["O", 0.083, 0.7094, 0.8561], ["O", 0.2879, 0.8901, 0.8439], ["O", 0.1273, 0.9798, 0.9549], ["O", 0.696, 0.7864, 0.772], ["Zr", 0.5412, 0.1881, 0.6966], ["O", 0.1485, 0.1937, 0.6897], ["O", 0.6872, 0.2431, 0.5067], ["Zr", 0.125, 0.8555, 0.8247], ["Zr", 0.1807, 0.4689, 0.6538], ["O", 0.9232, 0.0805, 0.6415]]}, "definitions": "The barrier for holes is the channel's valence edge less the insulator's, and that for electrons is the insulator's conduction edge less the channel's. By our own rule, the glass's valence edge passes over one filled level for every 20 anions, which in oxides usually puts it 0.2 to 0.7 eV under the highest, and with nitrogen can put it further. Its conduction edge passes over up to as many empty levels that are spread over fewer than ten atoms.", "notes_on_the_results": {"caveats": ["The channel has next to no gap in this calculation, and any that the real one has would lower the barrier for electrons."]}, "run_times": ["r²SCAN and HSE06 on the channel's crystal in our DFT code (8 atoms): 55 s on 16 vCPUs (Intel Xeon).", "melt, quench and vibrations of the glass with PET-MAD, 6 runs (99 atoms): 888 to 1,535 s each on 4 vCPUs (AMD EPYC, Intel Xeon).", "r²SCAN relaxation of the glass in our DFT code, 6 runs (99 atoms): 70 to 394 s each on 16 vCPUs (AMD EPYC, Intel Xeon).", "levels of the glass in our DFT code, once with HSE06 and twice with dielectric-dependent PBE0, 6 runs (99 atoms): 195 to 486 s each on 16 vCPUs (AMD EPYC, Intel Xeon).", "melt and quench of the insulator on the channel with PET-MAD, 10 runs (233 atoms): 625 to 1,670 s each on 16 vCPUs (AMD EPYC, Intel Xeon).", "r²SCAN relaxation of the stack in our DFT code, 10 runs (233 atoms): 203 to 635 s each on 16 vCPUs (AMD EPYC, Intel Xeon)."]}